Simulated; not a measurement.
{"formula": "Au3NbSe4", "space_group": "P-43m", "property": "band gap under pressure", "method": {"name": "r²SCAN+rVV10, from cells of slightly less and more volume with the shape and atoms relaxed, at 0 K", "program": "dft", "known_error": "In our tests of r²SCAN on nine mostly stiff crystals without moments, the gap's dE/d ln V was on average 1.0 eV from the measured one and its dE/dP 7 meV per GPa, though a soft crystal's error per GPa can be many times that."}, "notes": ["The slopes leave out spin–orbit coupling, which can change them."], "caution": "The crystal's structure or ground state is in some doubt; see the notes after the results.", "structure": {"cell": {"a": 6}, "sites": [["Au", "3c", 0, 0.5, 0.5], ["Nb", "1b", 0.5, 0.5, 0.5], ["Se", "4e", 0.2578, 0.2578, 0.2578]], "relaxed_in": "r²SCAN+rVV10", "starting_structure": "a calculated one, made by putting other elements into a structure from the Materials Project or the Crystallography Open Database and relaxing it with the learned potential PET-OMat"}, "values": {"gap_slope_with_pressure_meV_per_GPa": 61.4, "gap_slope_with_log_volume_eV": -2.21, "least_direct_gap_slope_with_log_volume_eV": 1.31, "hydrostatic_bulk_modulus_GPa": 35.9}, "ground_state": {"method": "r²SCAN+rVV10", "program": "dft", "energy_above_hull_meV_per_atom": 106, "band_gap_eV": 0.69, "band_gap_with_spin_orbit_eV": 0.66, "magnetic_order": "none"}, "notes_on_the_results": {"notes": ["With 2% less and more volume (steps of 0.02 in ln V), and the shape and atoms relaxed, the pressure changes by +0.75 and −0.69 GPa, which is a bulk modulus of 35.9 GPa.", "The r²SCAN+rVV10 gap changes by +44 meV when squeezed and by −44 meV when stretched, so dE/d ln V is −2.21 eV and dE/dP is 61.4 meV per GPa.", "The least direct gap changes by −28 meV when squeezed and by +24 meV when stretched, so its dE/d ln V is 1.31 eV and its dE/dP is −36.4 meV per GPa.", "The remaining notes are on the crystal's structure and ground state.", "At its size, the gap in r²SCAN+rVV10 is typically 20 to 40% too narrow, by our tests, and can be under half the real one."]}, "run_times": {"this_property": ["r²SCAN+rVV10 relaxation in a fixed cell, 3 runs (8 atoms, 256 k-points): from 9 s to 12 s (both of those: 3 steps) on 16 vCPUs (Intel Xeon), summing to 31 s.", "r²SCAN+rVV10 single point with band energies, 3 runs (8 atoms, bands at 26 k-points): from 13 s (108 k-points) to 13 s (5×5×5 k-mesh) on 4 vCPUs (Intel Xeon), summing to 39 s.", "Together these used 11 vCPU-minutes."]}}